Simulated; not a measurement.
{"material": "amorphous Si₃₈C₃₃N₂₉ at 2.188 g/cm³", "family": "covalent amorphous films", "design": {"base": "C", "second": "N", "second_percent": 29, "third": "Si", "third_percent": 38, "fourth": null, "fourth_percent": 0, "packing": 75}, "nominal_atomic_percent": {"C": 33.0, "N": 29.0, "Si": 38.0}, "method": "One cell of this glass, which learned potentials quenched from the melt and DFT then relaxed. One cell's values scatter about the glass's. Springs hindered gas molecules from forming while it was hot, and where there is Si they also hinder any O from bonding to C or H. The density is an input. So fast a quench leaves far more dangling bonds than a real film has, and the composition may really crystallise or unmix. VASP then calculated the cells in r²SCAN+rVV10 at one k-point, without spin. A cell counts as relaxed if no force is over 0.15 eV/Å. A learned potential proposes how the ions follow a strain or a field, and directions in which it slides are pinned. That can leave one cell's modulus a fifth too high. The moduli are Voigt's averages, an upper bound. Neighbours are counted within 0.4 Å of the sum of their covalent radii but not across four-membered rings, and their means are over the atoms other than hydrogen. The mean bond length averages each kind of bond's median, and leaves out bonds to hydrogen. The formation energy is from the elements' crystals and molecules, whose runs had their own cutoff and k-meshes, with no correction. The electrons' responses are plain r²SCAN's. The spectrum is of independent electrons on a finer mesh, with the empty bands raised by HSE06's shift. The index is at 633 nm, from ε∞ in a finite field, with that spectrum's dispersion. A defect's absorption can pull a cell's index below √ε∞.", "check_against_measurements": {"summary": "Against measurements on deposited films, at their measured densities, this method's mean error, and its root-mean-square error in a change, were: Young's modulus 15% high and 31% (9 cases, and 4 with no value); index 31% high and 76% (10 cases, and 7 with no value); dielectric constant κ 4% low and 23% (13 cases, and 1 with no value). Over amorphous materials of all sorts, they were 1% high and 2% for 50 bond lengths, and 1% high and 13% for 53 coordination numbers. The index did no better than predicting no change. No formation energy or thermal conductivity was compared.", "properties": {"Young's modulus": {"bar": "missed, with an error in a change of 31%, against a bar of 22% and 143% for predicting no change", "least_change_taken_as_resolved": "37%"}, "dielectric constant κ": {"bar": "missed, with an error in a change of 23%, against a bar of 15% and 40% for predicting no change", "least_change_taken_as_resolved": "27%"}, "mean bond length": {"bar": "missed, with an error in a change of 2.7% among films, against a bar of 2% and 22% for predicting no change", "least_change_taken_as_resolved": "4%"}, "mean coordination number": {"bar": "missed, with an error in a change of 13% (15% among films), against a bar of 10% and 69% for predicting no change", "least_change_taken_as_resolved": "17%"}}, "failed": {"refractive index": "an error in a change of 76%, against a bar of 3.5% and 18% for predicting no change"}}, "atoms_in_the_cell": {"C": 34, "N": 30, "Si": 39}, "density_g_per_cm3": 2.188, "youngs_modulus_gpa": 149.876, "mean_coordination": 3.34, "mean_bond_length_angstrom": 1.776, "formation_energy_ev_per_atom": -0.151, "pressure_gpa": -3.505, "bulk_modulus_gpa": 94.225, "shear_modulus_gpa": 60.684, "failures": [], "structure_from_the_learned_potential": {"cubic_cell_side_angstrom": 11.345, "positions_angstrom": {"C": [[8.807, 1.475, 0.28], [4.836, 3.179, 0.52], [4.934, 3.18, 6.502], [8.792, 3.953, 5.52], [6.032, 2.978, 0.712], [6.94, 0.25, 6.434], [8.568, 0.535, 1.294], [3.146, 5.867, 7.028], [10.898, 1.405, 6.138], [9.366, 6.808, 1.644], [10.057, 2.225, 0.835], [11.029, 11.049, 3.844], [2.366, 9.062, 2.993], [8.358, 10.124, 9.983], [5.875, 0.582, 5.942], [3.076, 10.172, 3.431], [10.083, 3.612, 0.589], [6.144, 6.681, 9.164], [11.321, 10.844, 0.542], [0.358, 0.744, 3.238], [8.949, 4.157, 11.258], [2.767, 4.472, 4.118], [3.1, 10.942, 4.612], [0.492, 2.27, 5.622], [7.766, 9.897, 8.769], [10.022, 5.729, 4.175], [11.27, 4.498, 1.055], [6.828, 5.821, 9.882], [8.962, 7.128, 0.373], [8.304, 3.123, 6.458], [10.581, 9.489, 1.054], [3.262, 1.027, 4.398], [2.145, 3.658, 3.318], [5.587, 7.525, 8.307]], "N": [[0.663, 6.912, 2.618], [9.809, 7.466, 6.572], [3.315, 0.664, 7.173], [9.085, 0.953, 8.41], [7.288, 8.451, 6.126], [0.254, 5.295, 6.896], [10.927, 11.287, 10.464], [3.091, 2.118, 9.96], [1.512, 2.037, 0.992], [2.448, 4.559, 0.182], [4.471, 4.267, 9.219], [10.791, 3.229, 8.107], [1.971, 8.981, 1.66], [9.28, 8.734, 3.95], [3.171, 8.852, 6.774], [0.894, 5.219, 9.333], [9.457, 5.847, 8.933], [7.184, 6.815, 3.738], [9.477, 10.27, 6.344], [9.241, 4.62, 4.636], [0.888, 7.188, 11.142], [1.026, 10.211, 6.559], [8.576, 11.084, 2.171], [1.131, 7.668, 8.17], [10.297, 8.398, 9.523], [3.21, 11.279, 0.759], [4.88, 6.951, 5.467], [1.66, 9.617, 10.109], [0.859, 7.603, 5.373], [2.281, 3.194, 7.616]], "Si": [[9.382, 7.47, 8.291], [6.252, 4.134, 9.3], [2.419, 1.15, 11.18], [4.325, 1.544, 5.924], [0.082, 1.153, 1.453], [2.784, 10.544, 6.399], [4.207, 7.446, 7.034], [0.74, 3.504, 6.93], [10.71, 5.747, 2.373], [8.978, 8.763, 5.684], [1.588, 1.91, 4.131], [10.741, 4.861, 8.542], [9.321, 0.376, 10.047], [3.351, 5.981, 5.015], [1.595, 3.672, 1.442], [1.548, 6.046, 7.934], [0.567, 8.011, 1.293], [6.441, 7.398, 5.04], [0.665, 8.242, 9.733], [1.91, 10.191, 0.419], [2.462, 1.573, 8.394], [8.759, 7.149, 3.353], [10.919, 6.488, 5.688], [1.038, 5.465, 11.033], [8.597, 5.752, 10.503], [3.629, 3.647, 10.593], [7.593, 2.971, 11.092], [9.875, 9.946, 2.835], [9.367, 8.818, 10.986], [1.753, 7.465, 3.887], [7.204, 8.344, 7.919], [6.583, 3.436, 7.087], [9.68, 2.175, 7.36], [1.136, 11.285, 9.651], [8.333, 11.049, 7.439], [3.995, 0.109, 2.357], [10.978, 10.957, 5.753], [3.78, 4.133, 7.574], [1.439, 8.548, 6.723]]}}, "structure_relaxed_by_dft": {"cubic_cell_side_angstrom": 11.345, "positions_angstrom": {"C": [[8.829, 1.458, 0.277], [4.858, 3.169, 0.51], [4.916, 3.18, 6.51], [8.787, 3.955, 5.515], [6.07, 2.966, 0.608], [6.927, 0.302, 6.422], [8.538, 0.538, 1.298], [3.143, 5.883, 7.049], [10.912, 1.415, 6.137], [9.294, 6.752, 1.648], [10.087, 2.202, 0.829], [10.989, 11.049, 3.835], [2.316, 9.086, 2.983], [8.339, 10.12, 9.962], [5.854, 0.614, 5.92], [3.017, 10.225, 3.411], [10.122, 3.58, 0.594], [6.179, 6.649, 9.195], [11.333, 10.817, 0.539], [0.339, 0.732, 3.23], [8.996, 4.127, 11.242], [2.688, 4.371, 4.32], [3.061, 10.932, 4.648], [0.486, 2.286, 5.586], [7.713, 9.907, 8.752], [10.015, 5.732, 4.19], [11.309, 4.474, 1.051], [6.879, 5.796, 9.907], [8.973, 7.116, 0.36], [8.31, 3.137, 6.472], [10.578, 9.481, 1.047], [3.187, 1.018, 4.403], [2.106, 3.684, 3.33], [5.614, 7.463, 8.309]], "N": [[0.586, 6.926, 2.604], [9.819, 7.496, 6.589], [3.33, 0.675, 7.199], [9.075, 0.968, 8.411], [7.291, 8.438, 6.13], [0.25, 5.312, 6.896], [10.948, 11.295, 10.454], [3.095, 2.138, 9.964], [1.548, 2.027, 1.011], [2.468, 4.571, 0.152], [4.507, 4.288, 9.208], [10.807, 3.233, 8.093], [1.975, 8.98, 1.64], [9.282, 8.737, 3.963], [3.161, 8.856, 6.825], [0.883, 5.228, 9.332], [9.461, 5.843, 8.915], [7.197, 6.809, 3.767], [9.46, 10.289, 6.353], [9.266, 4.591, 4.619], [0.888, 7.182, 11.133], [1.029, 10.22, 6.556], [8.538, 11.069, 2.166], [1.095, 7.668, 8.166], [10.284, 8.406, 9.545], [3.254, 11.267, 0.75], [4.857, 6.972, 5.482], [1.656, 9.618, 10.091], [0.851, 7.626, 5.374], [2.272, 3.214, 7.644]], "Si": [[9.412, 7.473, 8.301], [6.28, 4.124, 9.253], [2.46, 1.151, 11.196], [4.272, 1.558, 5.897], [0.099, 1.14, 1.444], [2.804, 10.546, 6.423], [4.195, 7.449, 7.072], [0.764, 3.518, 6.877], [10.688, 5.682, 2.37], [8.974, 8.781, 5.686], [1.563, 1.934, 4.087], [10.75, 4.853, 8.525], [9.334, 0.367, 10.035], [3.349, 5.939, 5.014], [1.666, 3.677, 1.471], [1.543, 6.048, 7.939], [0.569, 8.02, 1.271], [6.422, 7.395, 5.048], [0.663, 8.242, 9.733], [1.925, 10.22, 0.398], [2.479, 1.613, 8.397], [8.77, 7.157, 3.377], [10.918, 6.506, 5.699], [1.043, 5.452, 11.032], [8.65, 5.715, 10.501], [3.651, 3.671, 10.583], [7.648, 2.948, 11.06], [9.853, 9.952, 2.824], [9.332, 8.837, 11.003], [1.727, 7.462, 3.873], [7.219, 8.313, 7.916], [6.58, 3.421, 7.057], [9.695, 2.185, 7.355], [1.153, 11.296, 9.659], [8.307, 11.077, 7.436], [4.007, 0.09, 2.382], [10.982, 10.964, 5.744], [3.772, 4.154, 7.574], [1.431, 8.559, 6.735]]}}, "run_times": ["melt and quenches on learned NEPs in LAMMPS, and an anneal on PET-MAD-S 1.6, 6 runs (97 to 103 atoms): 4,139 to 6,689 s each on 4 vCPUs (AMD EPYC).", "r²SCAN+rVV10 relaxation in VASP, 6 runs (97 to 103 atoms): 373 to 1,469 s each on 16 vCPUs (AMD EPYC, Intel Xeon).", "r²SCAN response to a field in VASP, 4 runs (97 to 103 atoms): 895 to 2,063 s each on 16 vCPUs (AMD EPYC, Intel Xeon).", "r²SCAN response to a field in VASP (again, by damped steps, as the Born charges had missed their sum rule), with no result: 9,960 s on 16 vCPUs (AMD EPYC).", "r²SCAN+rVV10 elastic constants in VASP, 6 runs (97 to 103 atoms): 803 to 2,093 s each on 16 vCPUs (AMD EPYC, Intel Xeon).", "HSE06 levels in VASP, 4 runs (97 to 103 atoms): 87 to 146 s each on 16 vCPUs (AMD EPYC, Intel Xeon).", "r²SCAN optical spectrum in VASP, 4 runs (97 to 103 atoms): 381 to 943 s each on 16 vCPUs (AMD EPYC, Intel Xeon).", "r²SCAN response to a field in VASP (again, by damped steps, as the Born charges had missed their sum rule), 3 runs (97 to 103 atoms): 8,815 to 9,818 s each on 16 vCPUs (AMD EPYC).", "r²SCAN+rVV10 force constants in VASP, 3 runs (97 to 103 atoms): 458 to 1,541 s each on 16 vCPUs (AMD EPYC, Intel Xeon)."]}